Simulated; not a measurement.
{"formula": "K3Tl2InI6", "space_group": "C2/m", "property": "orbital make-up of the electronic states", "method": {"name": "r²SCAN+rVV10, with Löwdin's projections of the states", "program": "our DFT code", "known_error": "In our tests on 61 crystals, our DFT code and VASP agreed within 0.05 eV on a centre and 1 point on a share nine times in ten, but another choice of orbitals often changes a share by 10 to 60% of itself, and typically moves a centre by 0.1 eV, or by 0.3 for an early metal's d and 0.7 for a metal's p."}, "notes": ["Our DFT code projects the states on free atoms' orbitals, made orthogonal by Löwdin's method, and our own script averages over energy, so counts and shares are approximate.", "A shell's centre is the mean energy of the middle 80% of its filled states, over all its element's atoms, and its marks are the means around their 10% and 90% points. Its count includes its share of the bonds, so a formally empty shell has one too.", "Energies are from the valence-band top, and states are counted down to −17 eV. A shell may have gaps between its marks, so its centre is a mean and needn't be a level. Weight in a distant band can pull a mark far out, and the centre too.", "The shares of the highest filled and the lowest empty state are means over any states that are degenerate with them. Those within 0.3 eV can differ, since a flatter band nearby can outweigh that state.", "The rest of the states lies in shells that aren't named, such as most elements' outer s, or in no orbital, as between the atoms. Most metals' empty p shells aren't projected on, so their neighbours' counts and shares take in part of that weight.", "These states are calculated without spin–orbit coupling, which would split I 5p, In 5p and Tl 6p.", "The remaining notes are on the crystal's structure and ground state.", "Without spin–orbit coupling, the gap in r²SCAN+rVV10 of a halide of Tl or Pb is typically about 10% too narrow.", "With spin–orbit coupling a gap in r²SCAN+rVV10 is usually too narrow, so it needn't be nearer the real one than the gap without."], "structure": {"cell": {"a": 21.578, "b": 4.922, "c": 9.911, "beta": 103.85}, "sites": [["K", "2a", 0, 0, 0], ["K", "4i", 0.3332, 0, 0.6665], ["Tl", "4i", 0.3335, 0, 0.1668], ["In", "2c", 0, 0, 0.5], ["I", "4i", 0.1665, 0, 0.5824], ["I", "4i", 0.1664, 0, 0.0843], ["I", "4i", 0.4996, 0, 0.7493]], "relaxed_in": "r²SCAN+rVV10", "starting_structure": "a calculated one from the Alexandria database"}, "values": {"filled_shells": {"K 3p": {"electrons_per_atom": 6.0, "centre_eV": -13.31, "lower_mark_eV": -13.4, "upper_mark_eV": -13.2}, "Tl 6s": {"electrons_per_atom": 2.0, "centre_eV": -4.19, "lower_mark_eV": -4.9, "upper_mark_eV": -0.7}, "Tl 6p": {"electrons_per_atom": 0.9, "centre_eV": null, "lower_mark_eV": null, "upper_mark_eV": -1.6}, "In 5s": {"electrons_per_atom": 2.0, "centre_eV": -2.49, "lower_mark_eV": -3.9, "upper_mark_eV": -0.1}, "In 5p": {"electrons_per_atom": 0.9, "centre_eV": null, "lower_mark_eV": null, "upper_mark_eV": -1.6}, "I 5p": {"electrons_per_atom": 5.5, "centre_eV": -1.67, "lower_mark_eV": -2.8, "upper_mark_eV": -0.9}}, "shares_within_0.3_eV_of_the_valence_band_top_percent": {"I 5p": 58, "In 5s": 38, "the rest": 3}, "shares_within_0.3_eV_of_the_conduction_band_bottom_percent": {"Tl 6p": 42, "In 5p": 28, "I 5p": 3, "the rest": 27}, "shares_of_the_highest_filled_state_percent": {"I 5p": 61, "In 5s": 36, "Tl 6s": 1, "the rest": 2}, "shares_of_the_lowest_empty_state_percent": {"Tl 6p": 40, "In 5p": 25, "the rest": 35}}, "ground_state": {"method": "r²SCAN+rVV10", "program": "our DFT code", "energy_above_hull_meV_per_atom": 25, "magnetic_order": "none"}, "notes_on_the_results": {"notes": ["Part of Tl 6p lies far down, among the s bands, which pull its lower mark down to −11.8 eV, and can pull its centre too, which comes out at −3.42 eV, so neither is given as a value.", "Part of In 5p lies far down, among the s bands, which pull its lower mark down to −11.8 eV, and can pull its centre too, which comes out at −3.27 eV, so neither is given as a value.", "The highest energy at which K 3p holds most of the states is −13.22 eV, and the next band begins 1.15 eV above that."]}, "run_times": {"this_property": ["Our DFT code, r²SCAN+rVV10 single point with density of states (12 atoms, 108 k-points, 864-point k-mesh for the density of states): 3.1 min on 16 vCPUs (Intel Xeon)."]}}